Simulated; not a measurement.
{"formula": "La2PdAl", "space_group": "R3m", "property": "orbital make-up of the electronic states", "method": {"name": "r²SCAN, with Löwdin's projections of the states", "program": "our DFT code", "known_error": "In our tests on 61 crystals, our DFT code and VASP agreed within 0.05 eV on a centre and 1 point on a share nine times in ten, but another choice of orbitals often changes a share by 10 to 60% of itself, and typically moves a centre by 0.1 eV, or by 0.3 for an early metal's d and 0.7 for a metal's p."}, "notes": ["Our DFT code projects the states on free atoms' orbitals, made orthogonal by Löwdin's method, and our own script averages over energy, so counts and shares are approximate.", "A shell's centre is the mean energy of the middle 80% of its filled states, over all its element's atoms, and its marks are the means around their 10% and 90% points. Its count includes its share of the bonds, so a formally empty shell has one too.", "Energies are from the Fermi level, and states are counted down to −12 eV, or −17 for La 5d and Al 3p. A shell may have gaps between its marks, so its centre is a mean and needn't be a level. Weight in a distant band can pull a mark far out, and the centre too.", "Densities of states are of both spins, and are converged to about 5%, except beside narrow peaks and in dips. Those at the Fermi level are averaged over about 0.1 eV, so beside a steep edge they take in its tail.", "The rest of the states lies in shells that aren't named, such as most elements' outer s, or in no orbital, as between the atoms. Most metals' empty p shells aren't projected on, so their neighbours' counts and shares take in part of that weight.", "The d shell of La is wide enough to take in part of the neighbours' states, so its weight in the filled states and at the Fermi level can be too high.", "The f shell of La is empty in the free atom, so its count is mixed in from other states, and its weight in the filled states and at the Fermi level depends much on the projection."], "structure": {"cell": {"a": 4.628, "c": 16.4}, "sites": [["La", "3a", 0, 0, 0], ["La", "3a", 0, 0, 0.2101], ["Pd", "3a", 0, 0, 0.4317], ["Al", "3a", 0, 0, 0.7752]], "relaxed_in": "r²SCAN", "starting_structure": "a calculated one from the Alexandria database"}, "values": {"filled_shells": {"La 5d": {"electrons_per_atom": 2.4, "centre_eV": -1.7, "lower_mark_eV": -4.6, "upper_mark_eV": -0.3}, "La 4f": {"electrons_per_atom": 0.2, "centre_eV": -1.28, "lower_mark_eV": -3.7, "upper_mark_eV": -0.1}, "Pd 4d": {"electrons_per_atom": 9.2, "centre_eV": -3.39, "lower_mark_eV": -4.1, "upper_mark_eV": -2.5}, "Al 3p": {"electrons_per_atom": 2.1, "centre_eV": -1.87, "lower_mark_eV": -3.8, "upper_mark_eV": -0.4}}, "states_at_the_fermi_level_per_eV_per_atom": 0.93, "mean_states_per_eV_per_atom_in_ranges_from_the_fermi_level": {"−1.5 to 0 eV": 0.82, "−0.3 to 0 eV": 0.83, "0 to 0.3 eV": 0.74, "0 to 1.5 eV": 0.92}, "shares_at_the_fermi_level_percent": {"La 5d": 56, "Al 3p": 17, "La 4f": 9, "Pd 4d": 6, "the rest": 12}, "states_at_the_fermi_level_per_eV_per_atom_of_its_element": {"La 5d": 1.04, "La 4f": 0.17, "Pd 4d": 0.23, "Al 3p": 0.65}}, "ground_state": {"method": "r²SCAN", "program": "our DFT code", "energy_above_hull_meV_per_atom": 91, "magnetic_order": "none"}, "notes_on_the_results": {"notes": ["Within 1.5 eV of the Fermi level the density of states, per eV and atom and averaged over about 0.1 eV, is highest (1.58) at +1.40 eV. Within 1.5 eV of the Fermi level it is lowest (0.23) at the lower end of that range."]}, "run_times": {"this_property": ["Our DFT code, r²SCAN single point with density of states (4 atoms, 9×9×9 k-mesh, 17×17×17 k-mesh for the density of states): 2.0 min on 4 vCPUs (Intel Xeon)."]}}